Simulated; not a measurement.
{"step": "RhH(PF3)* → Rh(PF3)* + H*", "face": "MnP-type RhSi(011)", "about": "Part of a network of reactions for the thermal atomic layer deposition of RhSi on itself. The slab was cut from the crystal at rev-vdW-DF2's lattice (a = 5.570, b = 3.107, c = 6.393 Å), and is 7.0 Å thick, with its lowest 50% of atoms held and Si outermost. In rev-vdW-DF2 it had the lowest surface energy of 38 endings of 9 low-index faces that aren't polar, each in its smallest cell, at chemical potentials midway between those of the film's equilibria with its two neighbouring solids. In rev-vdW-DF2's tests of this slab with Cl, CO and an adatom, a finer k-mesh than the energies' moved an energy of adsorption by up to 0.02 eV (1.2%), and more held layers by 0.05 eV (3.8%), where the percentages are of those energies' mean size. The film is taken to be this form of the crystal, though it may grow in another, or be amorphous.", "method": "Plane-wave PAW DFT in our DFT code. rev-vdW-DF2 made the structures and vibrations, from starts that learned potentials proposed, and r²SCAN+rVV10, optB88-vdW and RPBE are single points on those structures. optB88-vdW is close kin to rev-vdW-DF2, so their agreement shows little, and RPBE has no dispersion, so it binds large fragments too weakly. A star marks what is adsorbed. Each fragment is alone in its cell on a clean face, where a film that grows is crowded and rough. Energies are electronic, with no zero-point energy unless they say so. The slab is Rh48Si48, with its lowest 48 atoms held, in a cell of 1.58 nm² by 25 Å, with a dipole correction. Its k-mesh is 2×2 shifted for structures and 2×2 shifted for energies, which are extrapolated from a Gaussian smearing of 0.2 eV. Each energy had a search for lower electronic states. rev-vdW-DF2's also tested for a magnet, and the other methods have spin only where it found one. Wavenumbers are with the slab held still, so by the reduced mass the stretch of a bond to one of its atoms is too low, by up to about half where that atom is much the lighter. Reactants and products are each at their lowest found, and apart, from runs that aren't among those timed here. Atoms count as bonded within 1.22 times the sum of their covalent radii plus 0.1 Å, and hollows of different stacking aren't told apart.", "search": "The learned potential PET-MAD began 18 scans and 40 guesses with the bonds half made, and refined the lowest, which it also tried at 24 other places. Another learned potential climbed from 32 copies of the lowest tops. DFT tried 3 of the lowest paths, and a lower one may exist. Moves between sites and conformers are taken to be faster than the step. One calculator jumped between all these structures, which is the likely cause of any warning on its trajectory's energy.", "known_errors": ["Against 15 barriers of small molecules on Ru, Rh, Ir and NiAl, derived from measurements (three are those of functionals that match molecular beams, one of them RPBE), the mean absolute error was 0.41 eV (46% of the mean size) in rev-vdW-DF2, 0.50 (55%) in r²SCAN+rVV10, 0.35 (39%) in optB88-vdW and 0.16 (18%) in RPBE. On average rev-vdW-DF2 put the 7 from the gas 0.56 eV (77%) too low, the 5 splittings on the surface 0.29 eV (31%) too low and the 3 recombinations 0.28 eV (22%) too high. In rev-vdW-DF2, 29 differences between them of over 0.2 eV (0.87 on average) were 58% off, and 86% had the right sign. So rev-vdW-DF2 missed our pass mark (0.2 eV and 25%, with differences under 50% off and 85% right in sign). RPBE met it. Trends between faces are barely tested. No measured case had a halogen, a precursor or a large ligand, or was on Mo or a silicide.", "In all 26 whole reactions that were checked against tabulated enthalpies (of metal halides, carbonyls and RuO₄), all four methods put the way from the gaseous precursor to the film too far uphill, by a mean 1.6 to 1.9 eV a molecule (47% to 57% of the mean size). Their spread doesn't show this error, and how it's shared among the steps is unknown.", "A random 162 steps were searched again on PET-MAD alone, about three times as hard and from another seed. In rev-vdW-DF2 its top was over 0.1 eV lower (about 14% of a typical barrier) in 24, and that much higher in 11. Only 10 of the lower ones were converged saddles that lead to the products, and those were at most 0.5 eV lower.", "As a test of the program alone, VASP made r²SCAN+rVV10 single points on the same structures for 1099 steps of smaller fragments without spin. Its barriers differed from our DFT code's by a mean 0.004 eV (0.6% of their mean size), and by at most 0.03."], "outcome": "The top is a saddle that was converged on DFT's forces, with a negative curvature along its mode. DFT relaxations from its two sides gave the structures before and after it. Those could stop at 0.05 eV/Å, so either may be a shelf and no true minimum.", "top_above_the_reactants_eV": {"rev-vdW-DF2": 0.73, "r²SCAN+rVV10": 0.8, "optB88-vdW": 0.71, "RPBE": 0.69, "range": "0.11 eV, 15% of their mean size (0.09 eV without RPBE)"}, "reaction_energy_eV": {"rev-vdW-DF2": 0.18, "r²SCAN+rVV10": 0.2, "optB88-vdW": 0.11, "RPBE": 0.14, "range": "0.09 eV, 57% of their mean size (0.09 eV without RPBE)", "signs": "agree"}, "rates": {"about": "By transition-state theory, at kT/h over the highest in free energy of the top and the two sides, with no tunnelling, diffusion or count of equivalent paths. Where two fragments meet, a constant is per site, and is to be multiplied by both coverages. The adsorbate's atoms vibrate harmonically on a rigid slab, with imaginary modes and those under 50 cm⁻¹ raised to that, which understates the entropy of what is loosely bound.", "°C": [200, 300, 400], "forward": {"rev-vdW-DF2_zero_point_change_to_the_top_eV": -0.05, "rev-vdW-DF2_prefactor_over_the_top_at_300_°C_per_s": "9.7e+12", "log10_rate_constant_per_s": {"rev-vdW-DF2": [5.6, 6.9, 7.9], "r²SCAN+rVV10": [4.9, 6.3, 7.4], "optB88-vdW": [5.9, 7.1, 8.0], "RPBE": [6.0, 7.3, 8.2], "range": [1.1, 1.0, 0.8], "range_without_RPBE": [1.0, 0.8, 0.6]}}, "backward": {"rev-vdW-DF2_zero_point_change_to_the_top_eV": -0.06, "rev-vdW-DF2_prefactor_over_the_top_at_300_°C_per_s": "9.9e+12", "log10_rate_constant_per_s": {"rev-vdW-DF2": [7.7, 8.7, 9.4], "r²SCAN+rVV10": [7.2, 8.2, 9.0], "optB88-vdW": [7.2, 8.2, 9.0], "RPBE": [7.7, 8.7, 9.3], "range": [0.5, 0.5, 0.4], "range_without_RPBE": [0.5, 0.5, 0.4]}}}, "in_rev-vdW-DF2": {"apart": {"RhH(PF3)*": "Rh to 4 Rh and 2 Si", "Rh(PF3)*": "Rh to 4 Rh and 2 Si", "H*": "H to 1 Si"}, "along_the_path": {"before": {"eV_against_the_top_on_the_structures_mesh": -0.67, "parting_Rh1–H6_Å": 1.65, "bonded": "Rh to 4 Rh and 2 Si"}, "top": {"eV_against_the_top_on_the_structures_mesh": 0.0, "parting_Rh1–H6_Å": 3.4, "bonded": "Rh to 4 Rh and 2 Si; H to 1 Rh and 1 Si"}, "after": {"eV_against_the_top_on_the_structures_mesh": -0.41, "parting_Rh1–H6_Å": 4.53, "bonded": "Rh to 4 Rh and 2 Si; H to 1 Si"}}, "at_the_top": {"bonds_to_the_slab_Å": {"Rh1–Si(s)": [2.27, 2.5], "Rh1–Rh(s)": [2.75, 2.77, 2.96, 2.97], "H6–Si(s)": [1.6], "H6–Rh(s)": [2.01]}, "own_bonds_Å": {"Rh1–P3": 2.17, "F2–P3": 1.58, "P3–F4": 1.58, "P3–F5": 1.58}, "bader_charge_e": -0.98, "bader_charges_e": {"Rh1": -0.48, "F2": -0.81, "P3": 2.39, "F4": -0.79, "F5": -0.8, "H6": -0.5}, "work_function_eV": {"clean": 4.84, "with_it": 5.04}, "d_band_centre_of_the_bonded_atoms_when_clean_eV": -2.06, "largest_move_of_a_slab_atom_Å": 0.25, "wavenumbers_cm-1": "483i 28 35 41 94 117 150 190 203 266 340 345 490 627 796 803 812 1574", "structure_Å": "Rh1 0.00 0.00 1.02; F2 -0.85 -2.70 2.66; P3 -0.90 -1.12 2.64; F4 -0.33 -0.88 4.10; F5 -2.44 -0.98 3.00; H6 3.18 1.19 1.19; Si(s) 0.14 -0.02 -1.47; Rh(s) 0.26 2.33 -0.78; Rh(s) 0.82 -2.24 -0.75; Rh(s) -1.84 -1.25 -0.62; Rh(s) 2.32 0.35 -0.41; Si(s) -1.74 1.20 0.21; Si(s) 4.35 1.53 0.14"}}, "run_times": ["a search for a fragment's poses with the learned potential PET-MAD (102 atoms): 781 s on 16 vCPUs (AMD EPYC).", "a search for a step's saddles with the learned potential PET-MAD (102 atoms): 878 s on 16 vCPUs (AMD EPYC).", "rev-vdW-DF2 search for a saddle and its ends in our DFT code, with the learned potential PET-MAD choosing the steps, 2 runs (102 atoms): 1,169 to 6,846 s each on 16 vCPUs (Intel Xeon).", "rev-vdW-DF2 relaxation of a slab in our DFT code (96 atoms): 34 s on 16 vCPUs (AMD EPYC).", "rev-vdW-DF2 single point on a slab in our DFT code, with a search for lower electronic states, 3 runs (96 to 102 atoms): 30 to 382 s each on 16 vCPUs (AMD EPYC, Intel Xeon).", "r²SCAN+rVV10 single point on a slab in our DFT code, with a search for lower electronic states, 2 runs (96 to 102 atoms): 138 to 175 s each on 16 vCPUs (AMD EPYC, Intel Xeon).", "optB88-vdW single point on a slab in our DFT code, with a search for lower electronic states, 2 runs (96 to 102 atoms): 26 to 44 s each on 16 vCPUs (AMD EPYC).", "RPBE single point on a slab in our DFT code, with a search for lower electronic states, 2 runs (96 to 102 atoms): 19 to 29 s each on 16 vCPUs (AMD EPYC).", "searches for saddles and their ends with a learned potential, and not DFT (102 atoms): 31 s on one shared H100.", "rev-vdW-DF2 force constants of an adsorbate by finite differences in our DFT code (102 atoms): 1,738 s on 16 vCPUs (Intel Xeon)."]}